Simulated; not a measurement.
{"formula": "DyRhGe", "space_group": "Pnma", "property": "electric field gradients and quadrupole couplings", "method": {"name": "r²SCAN", "program": "our DFT code", "known_error": "In our tests on 74 crystals, 83 quadrupole couplings of various elements lay typically 10% from the measured ones, and within 25% four times in five, though small ones can be far off."}, "notes": ["The gradients are for atoms at rest. Vzz is the tensor's principal value of largest size. A coupling is the size of eQVzz/h, for the isotope's tabulated quadrupole moment Q (Stone, IAEA, INDC(NDS)-0833, 2021).", "In our tests on five metals of lanthanides with 4f in the core, each relaxed in both codes, our DFT code's and VASP's gradients at atoms other than the lanthanide and Pt differed by up to a quarter, and small ones and their asymmetries by more.", "Any hyperfine field from the 4f moments of Dy is left out.", "The remaining notes are on the crystal's structure and ground state.", "Dy is calculated as trivalent, with its 4f electrons held in the core, so their moment and levels are left out. Its PAW file is pslibrary's, regenerated with an added f projector that was set by agreement with VASP."], "caution": "Some of these results are doubtful; see the notes after them.", "structure": {"cell": {"a": 6.914, "b": 4.294, "c": 7.5}, "sites": [["Dy", "4c", 0.001, 0.25, 0.1961], ["Rh", "4c", 0.1547, 0.25, 0.5685], ["Ge", "4c", 0.2896, 0.25, 0.8961]], "relaxed_in": "r²SCAN", "starting_structure": "a calculated one from the Materials Project"}, "values": {"sites": {"Dy": {"Vzz_1e21_V_per_m2": null}, "Rh": {"Vzz_1e21_V_per_m2": 5.15, "asymmetry": 0.44}, "Ge": {"Vzz_1e21_V_per_m2": 3.65, "asymmetry": 0.41, "Vzz_axis": "at 67° to its shortest bond (to Rh)", "isotope": "73Ge", "quadrupole_coupling_size_MHz": 17.3, "highest_NQR_line_MHz": 2.85}}}, "ground_state": {"method": "r²SCAN", "program": "our DFT code", "energy_above_hull_meV_per_atom": 0, "magnetic_order_without_4f_moments": "none"}, "notes_on_the_results": {"notes": ["In 10²¹ V/m², Vzz comes out as +6.91 (asymmetry 0.72) at Dy. That isn't given as a value, since the 4f electrons are frozen as a round shell, which leaves out their own gradient.", "By Löwdin's projections, Ge's p orbital along the axis of Vzz holds 0.99 electrons, and the two across it 1.03 each on average. These counts move charge from anions to cations, so they compare only between sites with like neighbours, and to about 0.03 electron. In our tests an imbalance of under 0.2 electron followed the gradient poorly.", "At Rh, a coarser mesh of k-points may change the gradient by up to a quarter, or by 0.04 × 10²¹ V/m² where it is small."]}, "run_times": {"this_property": ["Our DFT code, r²SCAN single point with electric field gradients, 2 runs (12 atoms): 14 s (400 k-points) and 17 s (840 k-points) on 16 vCPUs (AMD EPYC).", "Our DFT code, r²SCAN single point (12 atoms, 400 k-points): 15 s on 16 vCPUs (AMD EPYC).", "Together these used 12 vCPU-minutes."]}}